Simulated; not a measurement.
{"conductor": "NiSi (MnP type)", "space_group": "Pnma", "boundary": "(110) twin boundary", "disorientation_deg": 67, "guest": "O as an interstitial", "series": ["The resistance that guests add to the (110) twin boundary of NiSi (MnP type)", "The resistance that O adds to conductors' grain boundaries"], "method": "Landauer transmission at zero bias between two semi-infinite perfect crystals, from plane-wave PAW DFT in our DFT code, in r²SCAN, PBEsol and LAK (the meta-GGA of Lebeda, Aschebrock and Kümmel), all on one structure. The junction's potential comes from a slab of 277 atoms, with about 15 Å or more of each crystal, k-points that span 38 Å or more, a Gaussian smearing of 0.1 eV and no search for lower electronic states. Each crystal's potential comes from a bulk run of its own. The plane waves fade out smoothly around 540 eV in r²SCAN, 510 eV in PBEsol and 570 eV in LAK. The conductance per area, G, is averaged over the electrons' energies at 300 K, with the atoms at rest, and is summed over 442 inequivalent k-points in r²SCAN, which the program refined. With G₁ and G₂ the perfect crystals' ballistic conductances, the specific resistance is 1/G − (1/G₁ + 1/G₂)/2, a formula that takes the arriving electrons' directions to be randomised. 1 fΩ m² is 10⁻¹⁵ Ω m². Those sizes and methods are of the cell with 1.47 guests per nm². The clean boundary has the same cutoffs, in its own repeat.", "structure_found_by": "The clean boundary is flat, ordered and at 0 K. 999 trials on interatomic potentials, ranked by the learned potential PET-MAD, proposed its forms, at the crystal's own composition. r²SCAN relaxed the best in a periodic bicrystal, whose boundaries are about 13 Å apart, and this is the lowest that ended soundly, or the simplest that ties with it. It was then set between two perfect crystals at r²SCAN's lattice, which were held at the offset of that bicrystal's grains, and r²SCAN relaxed the 18 Å between them again, in a slab with about 7 Å or more of each. At 1.47 guests per nm², a learned potential proposed the guest's sites, r²SCAN relaxed 6 of them, and the lowest sound one was taken. Every cell was relaxed as a bicrystal with guests at one of its two boundaries, whose grains could part and slide, and then between perfect crystals as the clean one was. The guests are an ordered array, and not a random one. The dilute guest had no moment over 0.1 μB, so no cell has spin.", "tests": "On 15 ordered grain boundaries in 11 conductors, 25 Å of each crystal in the slab changed the resistance by at most 0.5%. Relaxing a region about 10 Å thicker around each of those boundaries changed its resistance by at most 2%. As a second code, SIESTA with TBtrans repeated 200 of our smaller ordered boundaries in PBEsol, on the same structures and by the same formula. Of those, 95 had a guest, and 183 were drawn at random. It gave no result on 2 more. Our DFT code's whole resistance differed from SIESTA's by a median 1.3%, and by at most 20%. In seven null tests, in which the guest was the host's own atom in a shaken supercell, the resistance came within 1.5% of the clean boundary's, and our margin for a real change is twice that. Without the refined run, what the guests add in the main method moved by a median 0.2% of the clean boundary's resistance, and by at most 3%, in 51 cells of 19 cases. A null test at copper's coherent twin was then 3.6% off, so without that run the margin is 7% at a boundary that reflects under a tenth.", "lab_check": "We found no usable measurement of what a known amount of an impurity adds to a boundary's resistance. On elemental metals' clean boundaries this method missed its lab check, as in earlier studies, since real polycrystals resisted up to several times as much.", "the_dilute_site": {"about": "In r²SCAN, PBEsol and RPBE, on r²SCAN's structures, scaled to each method's lattice, at a fixed length and at 0 K. A negative energy favours the boundary over the guest's lowest such site in the bulk. In 20 tests, twice the area moved such an energy by about 0.04 eV on average (3 to 6% of the mean size), and by 0.2 eV at most. The lab check above isn't of these energies.", "sort": "an added atom", "distance_from_the_boundary's_plane_A": 2.73, "segregation_energy_eV": {"r²SCAN": -0.76, "PBEsol": -0.69, "RPBE": -0.64}}, "by_coverage": [{"guests_per_nm2": 1.47, "guests'_spacing_along_their_rows_and_between_those_A": [8.3, 8.2], "doubts": ["Some of these results are doubtful; see the notes after them."], "results": {"r²SCAN": {"specific_resistance_fOhm_m2": 1.7, "conductance_per_fOhm_m2": 0.2983, "perfect_crystal's_ballistic_conductance_per_fOhm_m2": 0.606, "percent_of_channels_reflected": 50.8, "program's_estimate_of_the_k_sum's_error_in_the_conductance_percent": 0.6}, "PBEsol": {"specific_resistance_fOhm_m2": 1.65, "conductance_per_fOhm_m2": 0.3057, "perfect_crystal's_ballistic_conductance_per_fOhm_m2": 0.618, "percent_of_channels_reflected": 50.5, "program's_estimate_of_the_k_sum's_error_in_the_conductance_percent": 0.7}, "LAK": {"specific_resistance_fOhm_m2": 1.73, "conductance_per_fOhm_m2": 0.2939, "perfect_crystal's_ballistic_conductance_per_fOhm_m2": 0.599, "percent_of_channels_reflected": 51.0, "program's_estimate_of_the_k_sum's_error_in_the_conductance_percent": 0.6}}, "clean_boundary's_specific_resistance_fOhm_m2": {"r²SCAN": 1.17, "PBEsol": 1.15, "LAK": 1.19}, "added_resistance_fOhm_m2": {"r²SCAN": 0.53, "PBEsol": 0.5, "LAK": 0.55}, "added_as_percent_of_the_clean": {"r²SCAN": 45, "PBEsol": 44, "LAK": 46}, "agreement": "All 3 methods with a value have it raise the resistance, by 44% to 46%.", "in_r²SCAN": {"guest's_neighbours_within_1.25_times_its_shortest_bonds_A": {"Si": [1.76, 1.78, 1.8]}, "widening_over_the_clean_boundary_A": 0.08, "grains'_slide_from_the_start_A": 0.01, "largest_change_in_a_distance_under_3.5_A_from_the_start_A": 0.02, "guest's_Bader_charge_e": -1.77}, "notes_on_the_results": {"doubts": ["In r²SCAN and PBEsol and LAK this cell or the clean one lacks the second, refined self-consistent run, so their difference is less sure."]}}], "the_boundary": {"about": "In r²SCAN, for the clean boundary in the periodic bicrystal. A bond joins unlike atoms within 2.94 Å. An atom is disturbed if its neighbours lie, as a root mean square, over a tenth of the shortest bond from their places in either grain.", "lattice_constants_A": [5.111, 3.345, 5.569], "energy_J_m2": 0.647, "excess_volume_A3_per_A2": -0.05, "repeat's_area_A2": 34.0, "the_boundary's_plane_is": "a glide plane", "disturbed_atoms_per_nm2": 35.3, "net_bonds_missing_per_nm2": 0.0, "shortest_distances_A": {"bicrystal": {"Ni–Ni": 2.6, "Ni–Si": 2.25, "Si–Si": 2.5}, "bulk": {"Ni–Ni": 2.64, "Ni–Si": 2.26, "Si–Si": 2.65}}}, "structure_at_1.47_guests_per_nm2": {"guest's_place_among_the_atoms_between_counted_from_0": 36, "repeat_in_the_plane_A": [[5.5689, 6.1081, 0.0], [-5.5689, 6.1081, 0.0]], "lower_crystal": {"fills_the_heights_below_A": 3.464, "vectors_A": [[5.5689, 0.0, 0.0], [0.0, 6.1081, 0.0], [0.0, -1.8314, 2.7987]], "atoms_A": [["Ni", 2.449, 6.909, 2.786], ["Ni", -0.335, 8.066, 5.541], ["Ni", 0.345, 10.204, 6.941], ["Ni", 3.129, 9.047, 4.185], ["Si", -0.923, 7.641, 3.264], ["Si", 1.861, 7.334, 5.062], ["Si", 3.717, 9.472, 6.462], ["Si", 0.933, 9.779, 4.664]]}, "atoms_between_A": [["Si", -1.845, 5.208, 3.678], ["Si", 3.725, 5.207, 3.676], ["Ni", -5.219, 5.929, 4.146], ["Ni", 0.356, 5.926, 4.134], ["Ni", -2.438, 2.955, 4.172], ["Ni", -2.432, 9.067, 4.186], ["Si", 0.937, 9.807, 4.677], ["Si", 0.951, 3.682, 4.655], ["Si", 1.88, 7.334, 5.063], ["Si", -3.699, 7.341, 5.048], ["Ni", -0.369, 8.098, 5.486], ["Ni", -0.326, 1.975, 5.525], ["Ni", 2.462, 5.085, 5.608], ["Ni", -3.118, 5.094, 5.605], ["Si", -0.903, 5.817, 6.062], ["Si", 4.663, 5.81, 6.084], ["Si", -1.821, 3.382, 6.438], ["Si", -1.839, 9.488, 6.513], ["Ni", 0.36, 4.086, 6.922], ["Ni", -2.427, 7.236, 6.976], ["Ni", 3.161, 7.216, 6.995], ["Ni", 0.323, 10.203, 7.042], ["Si", 0.906, 8.029, 7.302], ["Si", 0.929, 1.831, 7.431], ["Si", 1.884, 5.457, 7.878], ["Si", -3.664, 5.498, 7.918], ["Ni", -0.342, 6.132, 8.301], ["Ni", 2.521, 9.442, 8.337], ["Ni", 5.29, 6.217, 8.355], ["Ni", 2.407, 3.245, 8.375], ["Si", -0.862, 3.977, 8.91], ["Si", -0.84, 10.084, 9.051], ["Ni", 1.72, 7.324, 9.15], ["Si", -2.089, 7.447, 9.205], ["Si", 3.852, 7.645, 9.311], ["Ni", 0.389, 2.22, 9.715], ["O", -0.798, 8.462, 9.826], ["Ni", 3.189, 5.344, 9.863], ["Ni", -2.395, 5.322, 9.935], ["Si", -4.631, 6.04, 10.347], ["Si", 0.855, 5.95, 10.529], ["Si", 1.803, 9.621, 10.562], ["Si", 1.861, 3.665, 10.652], ["Ni", -3.17, 7.512, 11.285], ["Ni", -0.327, 4.253, 11.315], ["Ni", 2.466, 7.503, 11.422], ["Ni", -0.208, 10.526, 11.418], ["Si", -1.013, 8.336, 11.588], ["Si", -0.984, 2.115, 11.643], ["Si", -1.782, 5.87, 12.186], ["Si", 3.8, 5.847, 12.23], ["Ni", -2.432, 3.662, 12.557], ["Ni", 3.111, 3.65, 12.586], ["Ni", 0.307, 6.742, 12.618], ["Ni", 0.353, 0.589, 12.64], ["Si", 1.002, 8.958, 12.905], ["Si", 0.972, 2.821, 13.01], ["Si", -3.781, 5.213, 13.557], ["Si", 1.778, 5.248, 13.571], ["Ni", -3.107, 7.412, 13.927], ["Ni", -0.365, 4.535, 13.94], ["Ni", 2.466, 7.431, 13.936], ["Ni", -0.377, 10.646, 13.961], ["Si", -0.96, 6.776, 14.538], ["Si", 4.633, 6.793, 14.548], ["Si", -1.869, 3.074, 14.827], ["Si", -1.88, 9.171, 14.834], ["Ni", 0.357, 8.485, 15.276], ["Ni", 0.364, 2.384, 15.338], ["Ni", 3.126, 5.352, 15.469], ["Ni", -2.448, 5.339, 15.469], ["Si", 0.921, 4.61, 15.88], ["Si", 0.914, 10.711, 15.878], ["Si", 1.854, 7.087, 16.223], ["Si", -3.701, 7.082, 16.237], ["Ni", -0.332, 6.327, 16.765], ["Ni", 5.24, 6.329, 16.77], ["Ni", 2.454, 9.309, 16.789], ["Ni", 2.46, 3.204, 16.801], ["Si", -0.914, 8.587, 17.224], ["Si", -0.927, 2.481, 17.242], ["Si", -1.841, 4.904, 17.696], ["Si", 3.736, 4.902, 17.696], ["Ni", 0.354, 4.177, 18.141], ["Ni", 0.357, 10.285, 18.14], ["Ni", 3.134, 7.164, 18.16], ["Ni", -2.427, 7.166, 18.169], ["Si", 0.949, 6.436, 18.667], ["Si", -4.616, 6.436, 18.674], ["Si", 1.875, 2.769, 19.063], ["Si", 1.876, 8.879, 19.06], ["Ni", -0.325, 8.147, 19.522], ["Ni", -0.326, 2.038, 19.523], ["Ni", 2.457, 5.034, 19.594], ["Ni", -3.111, 5.034, 19.6], ["Si", -0.908, 10.402, 20.07], ["Si", -0.909, 4.292, 20.072], ["Si", 3.732, 6.744, 20.456], ["Si", -1.835, 6.745, 20.46], ["Ni", -5.211, 6.011, 20.95], ["Ni", 0.358, 6.011, 20.945], ["Ni", -2.428, 2.881, 20.981], ["Ni", -2.427, 8.99, 20.981], ["Si", 0.942, 2.156, 21.454], ["Si", 0.942, 8.263, 21.454]], "upper_crystal": {"fills_the_heights_above_A": 21.66, "vectors_A": [[-5.5689, 0.0, 0.0], [0.0, -6.1081, 0.0], [0.0, 1.8314, 2.7987]], "atoms_A": [["Ni", -2.433, 1.047, 18.183], ["Ni", 0.352, -0.11, 20.939], ["Ni", -0.329, -2.248, 22.338], ["Ni", -3.113, -1.091, 19.583], ["Si", 0.94, 0.315, 18.662], ["Si", -1.845, 0.622, 20.46], ["Si", -3.701, -1.516, 21.86], ["Si", -0.916, -1.823, 20.062]]}}, "run_times": ["r²SCAN relaxation between two leads, in our DFT code, 2 runs (92 to 185 atoms): 12 to 20 s each on one H200.", "r²SCAN relaxation of a bicrystal and its third vector, in our DFT code, 2 runs (144 to 145 atoms): 10 to 11 s each on one H200.", "r²SCAN transmission in our DFT code, 2 runs (138 to 277 atoms): 1,043 to 15,582 s each on 32 vCPUs (AMD EPYC, Intel Xeon).", "PBEsol transmission in our DFT code, 2 runs (138 to 277 atoms): 1,431 to 2,940 s each on 32 vCPUs (AMD EPYC, Intel Xeon).", "LAK transmission in our DFT code, 2 runs (138 to 277 atoms): 4,372 to 4,557 s each on 32 vCPUs (AMD EPYC, Intel Xeon)."]}